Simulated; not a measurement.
{"material": "amorphous As₃₁Ge₂₄Se₃₇Te₈", "family": "infrared chalcogenide glasses", "design": {"base": "Se", "second": "As", "second_percent": 31, "third": "Ge", "third_percent": 24, "fourth": "Te", "fourth_percent": 8}, "nominal_atomic_percent": {"As": 31.0, "Ge": 24.0, "Se": 37.0, "Te": 8.0}, "method": "One cell of this glass, which learned potentials quenched from the melt and DFT then relaxed. One cell's values scatter about the glass's. The melts were cooled under a load, which was chosen to bring six trial glasses near their measured densities. So fast a quench leaves more disorder than a real glass has, and the composition may really crystallise or unmix. VASP then calculated the cells in r²SCAN+rVV10 at one k-point, without spin. A cell counts as relaxed if no force is over 0.15 eV/Å. A learned potential proposes how the ions follow a strain or a field, and directions in which it slides are pinned. That can leave one cell's modulus a fifth too high. The moduli are Voigt's averages, an upper bound. Neighbours are counted within 0.4 Å of the sum of their covalent radii but not across four-membered rings, and their means are over the atoms. The mean bond length averages each kind of bond's median. The formation energy is from the elements' crystals and molecules, whose runs had their own cutoff and k-meshes, with no correction. The electrons' responses are plain r²SCAN's. The spectrum is of independent electrons on a finer mesh, with the empty bands raised by HSE06's shift. Tauc's line is fitted where α is 100,000 to 400,000 per cm. The index is at 1550 nm, from that spectrum alone. The index leaves out the defects' absorption, below the Tauc gap or under 0.25 eV in r²SCAN. A nearly gapless cell's index can be a fifth from the others'.", "check_against_measurements": {"summary": "Against measurements on chalcogenide films and glasses, this method's mean error, and its root-mean-square error in a change, were: density 3% low and 4% (32 cases, and 1 with no value); Young's modulus 14% low and 20% (32 cases); index 7% high and 11% (18 cases); dielectric constant κ 4% high and 24% (8 cases, and 2 with no value); Tauc gap 22% low and 29% (27 cases). Over amorphous materials of all sorts, they were 1% high and 2% for 50 bond lengths, and 1% high and 13% for 53 coordination numbers. Between like materials the Tauc gap did no better than predicting no change. There were too few cases to judge dielectric constant κ. No formation energy or thermal conductivity was compared.", "properties": {"density": {"bar": "met", "least_change_taken_as_resolved": "10%"}, "Young's modulus": {"bar": "missed, with an error in a change of 20%, against a bar of 13% and 44% for predicting no change", "least_change_taken_as_resolved": "22%"}, "refractive index": {"bar": "missed, with an error in a change of 11%, against a bar of 3.5% and 22% for predicting no change", "least_change_taken_as_resolved": "13%"}, "mean bond length": {"bar": "missed, with an error in a change of 2.7% among films, against a bar of 2% and 22% for predicting no change", "least_change_taken_as_resolved": "4%"}, "mean coordination number": {"bar": "missed, with an error in a change of 13% (15% among films), against a bar of 10% and 69% for predicting no change", "least_change_taken_as_resolved": "17%"}}, "failed": {"Tauc gap, between like materials": "an error in a change of 29%, against a bar of 9% and 24% for predicting no change"}}, "atoms_in_the_cell": {"As": 30, "Ge": 23, "Se": 36, "Te": 8}, "density_g_per_cm3": 4.633, "youngs_modulus_gpa": 23.572, "mean_coordination": 2.784, "mean_bond_length_angstrom": 2.463, "formation_energy_ev_per_atom": -0.055, "static_dielectric_constant": 12.485, "refractive_index": 3.232, "tauc_gap_ev": 1.027, "bulk_modulus_gpa": 16.364, "shear_modulus_gpa": 9.355, "electronic_dielectric_constant": 9.382, "hse06_gap_between_levels_at_gamma_ev": 0.925, "failures": [], "structure_from_the_learned_potential": {"cubic_cell_side_angstrom": 14.202, "positions_angstrom": {"As": [[11.557, 5.958, 9.485], [9.833, 10.064, 3.684], [12.286, 0.8, 9.21], [0.065, 7.796, 10.992], [2.936, 2.357, 1.08], [0.02, 5.023, 5.667], [9.182, 5.33, 0.577], [4.511, 4.06, 0.37], [13.555, 10.313, 1.804], [12.108, 7.106, 2.302], [2.153, 14.042, 7.592], [9.773, 2.129, 6.289], [14.034, 5.886, 9.444], [2.389, 13.016, 13.977], [9.985, 13.913, 6.194], [1.822, 13.554, 10.015], [10.568, 2.587, 8.597], [2.324, 10.345, 8.686], [4.873, 9.113, 3.075], [2.496, 8.228, 10.786], [12.735, 8.492, 0.3], [9.46, 9.417, 10.256], [9.682, 10.454, 6.178], [3.752, 0.804, 13.459], [0.096, 3.3, 7.454], [2.425, 3.405, 10.089], [8.228, 5.18, 6.556], [3.582, 11.901, 10.141], [1.668, 11.803, 6.684], [10.546, 9.457, 13.993]], "Ge": [[9.748, 7.894, 12.214], [11.504, 12.738, 13.455], [3.177, 1.187, 11.008], [3.854, 12.427, 1.721], [11.518, 2.782, 4.636], [11.335, 8.38, 9.051], [9.435, 1.384, 13.828], [12.787, 1.847, 13.266], [6.469, 3.006, 1.401], [3.767, 1.976, 3.569], [7.73, 8.313, 8.887], [6.322, 12.388, 1.053], [5.415, 13.261, 9.112], [12.466, 1.639, 1.48], [12.055, 12.262, 1.617], [3.682, 11.385, 12.66], [4.415, 9.201, 7.952], [12.38, 14.009, 6.98], [7.548, 9.284, 6.582], [5.146, 6.121, 5.591], [9.152, 13.746, 8.545], [0.976, 3.86, 0.726], [3.807, 5.9, 1.841]], "Se": [[7.887, 5.913, 8.819], [6.752, 10.555, 2.709], [11.034, 13.061, 9.811], [13.42, 11.798, 6.878], [11.823, 4.992, 5.67], [4.066, 6.876, 7.544], [5.884, 10.929, 13.213], [10.146, 1.708, 1.909], [3.263, 5.96, 4.161], [9.235, 13.342, 13.113], [13.407, 9.519, 9.512], [1.512, 6.165, 1.08], [5.541, 0.776, 10.697], [10.125, 12.336, 3.028], [11.442, 6.219, 11.874], [11.84, 10.71, 12.34], [5.2, 7.649, 1.158], [13.46, 3.594, 2.353], [9.733, 7.293, 1.924], [4.494, 13.86, 7.021], [2.491, 3.208, 7.68], [2.919, 10.293, 2.333], [10.76, 8.351, 6.686], [7.781, 4.687, 2.431], [13.563, 13.952, 2.394], [7.485, 12.101, 9.032], [6.008, 1.203, 2.81], [5.494, 10.428, 6.239], [7.368, 2.448, 13.46], [13.334, 13.908, 12.454], [0.208, 3.489, 12.697], [6.181, 4.028, 6.072], [8.575, 1.635, 9.488], [2.101, 9.59, 12.735], [10.791, 2.677, 12.365], [5.748, 9.082, 9.959]], "Te": [[7.42, 7.311, 4.839], [2.822, 13.721, 3.743], [13.836, 1.487, 5.51], [3.328, 6.164, 12.242], [12.463, 9.266, 3.972], [0.209, 7.148, 7.193], [7.641, 6.637, 13.026], [4.699, 4.595, 10.49]]}}, "structure_relaxed_by_dft": {"cubic_cell_side_angstrom": 14.076, "positions_angstrom": {"As": [[11.486, 5.85, 9.381], [9.884, 10.059, 3.752], [12.195, 0.916, 9.0], [0.065, 7.712, 10.855], [2.747, 2.368, 1.079], [0.042, 4.939, 5.549], [9.103, 5.374, 0.534], [4.395, 4.045, 0.437], [13.527, 10.355, 1.695], [12.039, 7.085, 2.343], [2.158, 13.831, 7.396], [9.412, 1.952, 5.827], [13.999, 5.799, 9.304], [2.229, 12.848, 13.857], [9.892, 13.681, 6.125], [1.766, 13.317, 9.818], [9.928, 2.936, 8.041], [2.325, 10.136, 8.575], [4.888, 9.022, 3.251], [2.502, 8.12, 10.739], [12.743, 8.435, 0.299], [9.465, 9.416, 10.107], [9.644, 10.333, 6.259], [3.572, 0.782, 13.353], [0.132, 3.181, 7.315], [2.294, 3.287, 9.953], [8.409, 4.906, 7.095], [3.566, 11.711, 10.024], [1.702, 11.542, 6.509], [10.571, 9.432, 13.854]], "Ge": [[9.715, 7.91, 12.057], [11.431, 12.693, 13.204], [3.035, 1.104, 10.889], [3.703, 12.269, 1.772], [11.387, 2.783, 4.497], [11.282, 8.274, 8.92], [9.208, 1.322, 13.602], [12.547, 2.011, 13.011], [6.357, 2.976, 1.446], [3.557, 2.003, 3.572], [7.689, 8.178, 8.87], [6.151, 12.36, 1.124], [5.385, 13.092, 9.043], [12.255, 1.703, 1.327], [11.915, 12.234, 1.502], [3.638, 11.285, 12.543], [4.46, 9.079, 7.91], [12.295, 13.877, 6.905], [7.535, 9.041, 6.502], [5.456, 5.941, 5.596], [9.092, 13.666, 8.492], [0.844, 3.981, 0.721], [3.784, 5.834, 1.992]], "Se": [[7.942, 5.82, 9.268], [6.697, 10.556, 2.726], [11.034, 12.984, 9.664], [13.32, 11.636, 6.564], [11.713, 4.915, 5.701], [4.477, 6.72, 7.619], [5.84, 10.906, 13.124], [9.946, 1.545, 1.795], [3.411, 5.711, 4.334], [9.115, 13.158, 12.852], [13.359, 9.415, 9.281], [1.489, 6.226, 1.255], [5.403, 0.747, 10.633], [10.116, 12.343, 3.092], [11.328, 6.157, 11.785], [11.963, 10.636, 12.199], [5.191, 7.565, 1.295], [13.132, 3.672, 2.281], [9.696, 7.393, 1.84], [4.534, 13.735, 6.929], [2.53, 3.013, 7.55], [2.877, 10.121, 2.508], [10.707, 8.17, 6.589], [7.773, 4.628, 2.404], [13.449, 13.949, 2.248], [7.476, 11.985, 9.142], [5.863, 1.272, 2.967], [5.553, 10.37, 6.285], [7.086, 2.3, 13.342], [13.218, 13.964, 12.244], [0.092, 3.685, 12.518], [6.329, 3.869, 6.408], [8.248, 1.688, 9.192], [2.048, 9.508, 12.647], [10.476, 2.704, 12.142], [5.722, 9.026, 9.972]], "Te": [[7.443, 7.289, 4.58], [2.664, 13.596, 3.781], [13.71, 1.444, 5.342], [3.249, 6.042, 12.239], [12.516, 9.276, 3.938], [0.35, 7.054, 7.053], [7.542, 6.82, 12.999], [4.563, 4.436, 10.46]]}}, "run_times": ["melt and quench on a learned NEP in LAMMPS, and an anneal on PET-MAD-S 1.6, 6 runs (97 to 103 atoms): 934 to 1,550 s each on 4 vCPUs (AMD EPYC).", "r²SCAN+rVV10 relaxation in VASP, 6 runs (97 to 103 atoms): 401 to 1,738 s each on 16 vCPUs (AMD EPYC, Intel Xeon).", "r²SCAN response to a field in VASP, with no result: 6,370 s on 16 vCPUs (AMD EPYC).", "r²SCAN+rVV10 elastic constants in VASP, 6 runs (97 to 103 atoms): 598 to 1,075 s each on 16 vCPUs (AMD EPYC, Intel Xeon).", "HSE06 levels in VASP, 4 runs (97 to 103 atoms): 198 to 289 s each on 16 vCPUs (AMD EPYC, Intel Xeon).", "r²SCAN optical spectrum in VASP, 4 runs (97 to 103 atoms): 414 to 701 s each on 16 vCPUs (AMD EPYC, Intel Xeon).", "r²SCAN response to a field in VASP, 3 runs (97 to 103 atoms): 1,223 to 2,360 s each on 16 vCPUs (AMD EPYC, Intel Xeon).", "r²SCAN+rVV10 force constants in VASP, 3 runs (97 to 103 atoms): 558 to 725 s each on 16 vCPUs (AMD EPYC)."]}